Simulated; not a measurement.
{"formula": "Ni4Mo4O17(O2)", "space_group": "P1", "property": "altermagnetism and spin splitting", "method": {"name": "r²SCAN+U (U = 2.4 eV on Ni and 2.7 eV on Mo)", "program": "dft", "known_error": "Its classing of a given order agreed with a second analysis for all 137 antiferromagnets in our tests, so it is as sure as the calculated order and structure."}, "notes": ["The remaining notes are on the crystal's structure and ground state.", "In our tests on oxides, the gap in r²SCAN with a U missed measured ones by 0.5 eV on average, and was about as often too wide as too narrow.", "r²SCAN+U can choose the wrong magnetic order, or give one to a crystal that really has none."], "caution": "The crystal's structure or ground state is in some doubt; see the notes after the results.", "structure": {"cell": {"a": 6.813, "b": 6.866, "c": 9.24, "alpha": 76.84, "beta": 84.47, "gamma": 75.92}, "sites": [["Ni", "1a", 0, 0, 0], ["Ni", "1a", 0.0368, 0.1809, 0.2711], ["Ni", "1a", 0.3272, 0.4887, 0.6749], ["Ni", "1a", 0.3839, 0.667, 0.9422], ["Mo", "1a", 0.1929, 0.6354, 0.2873], ["Mo", "1a", 0.1983, 0.0296, 0.655], ["Mo", "1a", 0.4412, 0.1322, 0.0251], ["Mo", "1a", 0.9396, 0.5374, 0.9191], ["O", "1a", 0.0376, 0.4619, 0.296], ["O", "1a", 0.0313, 0.5244, 0.7381], ["O", "1a", 0.0538, 0.8998, 0.2223], ["O", "1a", 0.066, 0.7001, 0.9847], ["O", "1a", 0.1104, 0.0561, 0.4787], ["O", "1a", 0.2811, 0.6091, 0.4632], ["O", "1a", 0.3199, 0.9673, 0.9576], ["O", "1a", 0.3378, 0.1466, 0.2036], ["O", "1a", 0.3361, 0.7641, 0.7188], ["O", "1a", 0.3513, 0.2049, 0.6475], ["O", "1a", 0.3942, 0.3835, 0.9009], ["O", "1a", 0.4031, 0.5812, 0.1649], ["O", "1a", 0.6516, 0.4491, 0.6132], ["O", "1a", 0.6815, 0.6411, 0.9136], ["O", "1a", 0.7002, 0.03, 0.0348], ["O", "1a", 0.7064, 0.5857, 0.5243], ["O", "1a", 0.7717, 0.2132, 0.3097], ["O", "1a", 0.9898, 0.2836, 0.0397], ["O", "1a", 0.9869, 0.0832, 0.7767]], "relaxed_in": "r²SCAN+U (U = 2.4 eV on Ni and 2.7 eV on Mo)", "starting_structure": "a calculated one from the Alexandria database"}, "values": {"is_altermagnet": false, "largest_spin_moment_within_a_sphere_μB": 1.86}, "ground_state": {"method": "r²SCAN+U", "program": "dft", "energy_above_hull_meV_per_atom": 79, "magnetic_order": "antiferromagnetic"}, "notes_on_the_results": {"notes": ["In the calculated order, spins are parallel out to 3.12 Å, and opposed in all of the Ni1–Ni3 pairs at 4.80 Å and in all of the Ni2–Ni4 pairs at 4.88 Å. An element's sites are numbered as they come in the structure. The real crystal's pattern can be another.", "It isn't an altermagnet, since a translation takes one spin's atoms to the other's, which makes the two spins' bands the same at every k-point. None of the orders that were searched is one.", "The remaining notes are on the crystal's structure and ground state.", "The crystal holds O₂ or O₃ units that are hardly reduced. They gain from oxygen's fitted energy without having reacted, so it looks more stable than it is."]}}